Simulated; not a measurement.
{"formula": "C9H15BN8", "space_group": "P-1", "property": "spin–orbit splittings at the band edges", "method": {"name": "r²SCAN with spin–orbit coupling", "program": "dft", "known_error": "In our tests on 11 semiconductors with no atom heavier than tellurium, r²SCAN's split-off energies were typically 5% under the measured ones (in Carrier and Wei, arXiv:cond-mat/0403409), while its gaps are usually too narrow, and its spin splittings have had only one test against measurement (Sakano et al., arXiv:1205.3005)."}, "notes": ["The bands, and so the gap, were made self-consistent with spin–orbit coupling, with no atom moved.", "The crystal has an inversion, which with time reversal keeps every level twofold, so no band's spins are split.", "Coordinates of k are in the reciprocal axes of the conventional cell.", "The remaining notes are on the crystal's structure and ground state.", "In a crystal of molecules, the gap in r²SCAN+rVV10 was typically 35 to 45% narrower than by G₀W₀ in our tests."], "values": {"r²SCAN_gap_without_the_coupling_eV": 4.97, "r²SCAN_gap_with_the_coupling_eV": 4.97, "valence_top_at": "zone-boundary point k = (0, 0, 0.5)", "conduction_bottom_at": "near k = (−0.35, 0.06, 0.29)", "valence_spin_splitting_meV": 0, "valence_spin_splitting_coefficient_α_eV_Å": 0, "conduction_spin_splitting_meV": 0, "conduction_spin_splitting_coefficient_α_eV_Å": 0}, "structure": {"cell": {"a": 6.949, "b": 8.809, "c": 10.023, "alpha": 83.29, "beta": 88.76, "gamma": 86.66}, "sites": [["C", "2i", 0.0564, 0.3235, 0.2902], ["C", "2i", 0.1048, 0.31, 0.6649], ["C", "2i", 0.155, 0.1557, 0.8902], ["C", "2i", 0.171, 0.4521, 0.1216], ["C", "2i", 0.2383, 0.0153, 0.9335], ["C", "2i", 0.2631, 0.0503, 0.7122], ["C", "2i", 0.2712, 0.93, 0.3287], ["C", "2i", 0.3998, 0.7312, 0.432], ["C", "2i", 0.4086, 0.8043, 0.8199], ["H", "2i", 0.0488, 0.6934, 0.3516], ["H", "2i", 0.0364, 0.7487, 0.6451], ["H", "2i", 0.0842, 0.2414, 0.9455], ["H", "2i", 0.1323, 0.4107, 0.713], ["H", "2i", 0.1832, 0.3148, 0.5694], ["H", "2i", 0.1985, 0.5077, 0.0216], ["H", "2i", 0.2038, 0.0436, 0.3064], ["H", "2i", 0.2575, 0.9538, 0.0327], ["H", "2i", 0.2972, 0.0279, 0.6101], ["H", "2i", 0.3127, 0.7136, 0.8537], ["H", "2i", 0.4608, 0.6455, 0.5078], ["H", "2i", 0.4232, 0.5076, 0.6964], ["H", "2i", 0.4591, 0.7928, 0.718], ["H", "2i", 0.4859, 0.3966, 0.8799], ["H", "2i", 0.5309, 0.7988, 0.887], ["B", "2i", 0.4577, 0.5662, 0.2335], ["N", "2i", 0.0279, 0.3602, 0.1566], ["N", "2i", 0.1729, 0.1751, 0.7525], ["N", "2i", 0.2064, 0.3857, 0.3371], ["N", "2i", 0.2796, 0.4691, 0.2267], ["N", "2i", 0.304, 0.9522, 0.8208], ["N", "2i", 0.313, 0.8404, 0.2337], ["N", "2i", 0.3216, 0.868, 0.4541], ["N", "2i", 0.3969, 0.7115, 0.3017]], "relaxed_in": "r²SCAN+rVV10", "starting_structure": "a measured one from the Crystallography Open Database"}, "ground_state": {"method": "r²SCAN+rVV10", "program": "dft", "energy_above_hull_meV_per_atom": 252, "magnetic_order": "none"}, "notes_on_the_results": {"notes": ["Without the coupling, neither edge is a threefold level that lies clear of the other bands, so no split-off energy is given."]}, "run_times": {"this_property": ["r²SCAN single point, 2 runs (66 atoms): 7 s (18 k-points) and 29 s (72 k-points) on 16 vCPUs (Intel Xeon).", "r²SCAN single point with band energies, 3 runs (66 atoms, 18 k-points): from 10 s (bands at 15 k-points) to 40 s (bands at 96 k-points) on 16 vCPUs (Intel Xeon), summing to 72 s.", "r²SCAN+SOC single point with band energies (66 atoms, 18 k-points, with a search for the band edges over many further k-points): 54 s on 16 vCPUs (Intel Xeon).", "Together these used 43 vCPU-minutes."]}}